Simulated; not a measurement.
{"formula": "LaMg2Pd", "space_group": "Cmcm", "property": "phonon spectrum", "method": {"name": "harmonic phonons by finite displacements in r²SCAN", "program": "The DFT code for the forces and phonopy 4.13 for the interpolation, with our own scripts for the force constants and sums", "known_error": "In our tests on crystals that r²SCAN makes metals without moments, the entropy at 298 K was typically 2% from the measured one and at worst 13% too low (13 crystals), the highest optical frequency at Γ, without any longitudinal shift, typically 4% and at worst 14% (14), and the zone's boundary wasn't tested."}, "notes": ["The force constants are from frozen waves at 6 distinct wavevectors, on a superlattice that is at least 8 Å across.", "The electrons are smeared by 0.15 eV, which weakens any anomaly that comes from the Fermi surface.", "On a superlattice under 10 Å across the displacements may be off by 5% or more, since it has few of the long waves on which they rest.", "The sums over the modes are given whether or not the crystal survives to each temperature, and leave out anharmonicity, thermal expansion and the electrons' part.", "The k-points can move a metal's low modes far: in our tests a denser mesh raised one by half in one metal, and made a large imaginary one real in another.", "An instability that the Fermi surface causes between the calculated wavevectors could be missed, as could a weak one to a uniform strain.", "The Debye temperature is that of a Debye spectrum with the same mean frequency, and can lie far from the usual one, which rests on the sound waves.", "The dispersion's lines are in the reciprocal axes of the conventional cell, and run from Γ up to the wave that doubles the primitive cell. A point with * is interpolated, which is least sure for the lowest branches, and can make a real mode imaginary. On a superlattice under 10 Å across, a low mode with * can be off by half or more, as one was in our test of HfVGe.", "Wavevectors q are in the reciprocal axes of the conventional cell. After ≡ comes the shortest equivalent one."], "structure": {"cell": {"a": 4.356, "b": 10.486, "c": 8.333}, "sites": [["La", "4c", 0, 0.0593, 0.25], ["Mg", "8f", 0, 0.3454, 0.0547], ["Pd", "4c", 0, 0.7777, 0.25]], "relaxed_in": "r²SCAN", "starting_structure": "a calculated one from the Materials Project"}, "values": {"has_imaginary_modes": false, "highest_frequency_cm-1": 253, "optical_frequencies_at_gamma_cm-1": [68, 75, 82, 84, 89, 90, 101, 104, 111, 165, 179, 185, 198, 204, 209, 233, 234, 238, 242, 243, 246], "frequencies_at_zone_boundary_cm-1": {"q = (0, 0, 1/2)": [46, 46, 57, 57, 66, 66, 87, 87, 90, 90, 102, 102, 173, 173, 192, 192, 206, 206, 237, 237, 238, 238, 245, 245], "q = (1, 0, 0) ≡ (0, 1, 0)": [50, 63, 65, 68, 70, 73, 81, 87, 93, 98, 107, 110, 177, 178, 197, 199, 202, 208, 219, 234, 238, 239, 239, 251], "q = (1/2, 1/2, 0)": [58, 62, 67, 70, 72, 81, 85, 88, 90, 96, 97, 101, 169, 177, 178, 183, 204, 212, 222, 232, 232, 237, 245, 253], "q = (1, 0, 1/2) ≡ (0, 1, 1/2)": [64, 64, 67, 67, 80, 80, 81, 81, 90, 90, 105, 105, 180, 180, 198, 198, 202, 202, 228, 228, 239, 239, 244, 244], "q = (1/2, 1/2, 1/2)": [64, 64, 67, 67, 80, 80, 85, 85, 87, 87, 103, 103, 173, 173, 180, 180, 211, 211, 225, 225, 240, 240, 246, 246]}, "dispersion_cm-1": {"(ζ, 0, 0)": {"ζ = 0": [0, 0, 0, 68, 75, 82, 84, 89, 90, 101, 104, 111, 165, 179, 185, 198, 204, 209, 233, 234, 238, 242, 243, 246], "ζ = 1/4*": [39, 51, 67, 70, 71, 75, 78, 83, 89, 97, 100, 108, 168, 174, 181, 189, 204, 210, 230, 234, 236, 239, 245, 248], "ζ = 1/2*": [58, 65, 66, 70, 72, 74, 84, 91, 96, 97, 98, 98, 171, 175, 175, 184, 204, 212, 226, 229, 233, 235, 247, 251], "ζ = 3/4*": [55, 66, 69, 71, 76, 80, 82, 83, 91, 97, 102, 105, 175, 181, 185, 190, 203, 209, 221, 234, 235, 236, 243, 249], "ζ = 1": [50, 63, 65, 68, 70, 73, 81, 87, 93, 98, 107, 110, 177, 178, 197, 199, 202, 208, 219, 234, 238, 239, 239, 251]}, "(0, ζ, 0)": {"ζ = 0": [0, 0, 0, 68, 75, 82, 84, 89, 90, 101, 104, 111, 165, 179, 185, 198, 204, 209, 233, 234, 238, 242, 243, 246], "ζ = 1/4*": [16, 19, 34, 70, 74, 80, 83, 85, 92, 100, 104, 111, 167, 179, 187, 198, 204, 209, 231, 234, 239, 242, 243, 245], "ζ = 1/2*": [32, 36, 64, 73, 73, 75, 80, 80, 93, 98, 105, 111, 171, 178, 191, 199, 203, 208, 227, 234, 238, 241, 243, 246], "ζ = 3/4*": [44, 52, 70, 71, 74, 75, 78, 83, 93, 97, 106, 110, 175, 178, 195, 199, 202, 208, 222, 234, 238, 239, 241, 250], "ζ = 1": [50, 63, 65, 68, 70, 73, 81, 87, 93, 98, 107, 110, 177, 178, 197, 199, 202, 208, 219, 234, 238, 239, 239, 251]}, "(0, 0, ζ)": {"ζ = 0": [0, 0, 0, 68, 75, 82, 84, 89, 90, 101, 104, 111, 165, 179, 185, 198, 204, 209, 233, 234, 238, 242, 243, 246], "ζ = 1/8*": [12, 15, 19, 67, 75, 82, 83, 89, 89, 101, 103, 109, 166, 179, 186, 198, 204, 208, 233, 234, 238, 242, 243, 246], "ζ = 1/4*": [25, 30, 37, 63, 73, 80, 82, 87, 88, 101, 102, 105, 167, 177, 188, 197, 205, 208, 234, 235, 238, 241, 243, 246], "ζ = 3/8*": [36, 44, 51, 58, 66, 75, 85, 86, 88, 97, 102, 103, 170, 175, 190, 195, 205, 206, 236, 236, 238, 240, 244, 245], "ζ = 1/2": [46, 46, 57, 57, 66, 66, 87, 87, 90, 90, 102, 102, 173, 173, 192, 192, 206, 206, 237, 237, 238, 238, 245, 245]}}, "density_of_states": {"bin_width_cm-1": 20, "percent_of_modes": [0, 1, 6, 18, 19, 7, 0, 0, 9, 7, 8, 14, 11]}, "mean_frequency_cm-1": 146, "mean_frequency_by_element_cm-1": {"La": 83, "Mg": 207, "Pd": 89}, "debye_temperature_of_the_mean_frequency_K": 281, "widest_gap_cm-1": 54, "branch_groups": [{"branches": 12, "range_cm-1": [0, 111], "kinetic_energy_percent": {"Pd": 48, "La": 47}}, {"branches": 6, "range_cm-1": [165, 212], "kinetic_energy_percent": {"Mg": 94}}, {"branches": 6, "range_cm-1": [219, 253], "kinetic_energy_percent": {"Mg": 96}}], "zero_point_energy_meV_per_atom": 27.2, "vibrational_free_energy_meV_per_atom": {"50 K": 26, "100 K": 21, "200 K": -2, "298 K": -35, "600 K": -183, "1000 K": -438}, "vibrational_entropy_J_per_K_mol_atoms": {"50 K": 5.3, "100 K": 14.5, "200 K": 28.4, "298 K": 37.7, "600 K": 54.6, "1000 K": 67.3}, "isochoric_heat_capacity_J_per_K_mol_atoms": {"50 K": 9.3, "100 K": 17.2, "200 K": 22.4, "298 K": 23.7, "600 K": 24.6, "1000 K": 24.8}, "isochoric_specific_heat_at_298_K_J_per_g_K": 0.323, "mean_on_site_force_constant_N_per_m": {"La": 66, "Mg": 64, "Pd": 55}, "rms_displacement_along_one_axis_at_298_K_Å": {"La": 0.106, "Mg": 0.107, "Pd": 0.107}, "rms_displacement_along_one_axis_at_0_K_Å": {"La": 0.041, "Mg": 0.061, "Pd": 0.044}, "rms_displacement_by_axis_at_298_K_Å": {"La": {"a": 0.109, "b": 0.095, "c": 0.112}, "Mg": {"a": 0.107, "b": 0.109, "c": 0.103}, "Pd": {"a": 0.104, "b": 0.114, "c": 0.104}}}, "ground_state": {"method": "r²SCAN", "program": "dft", "energy_above_hull_meV_per_atom": 0, "magnetic_order": "none"}, "notes_on_the_results": {"notes": ["The zone's boundary is listed only where a wave doubles the cell. The softest mode there has 44% of its kinetic energy on La, 44% on Pd and 12% on Mg, and moves the atoms mostly along b. Pd moves furthest."]}, "run_times": {"this_property": ["r²SCAN single point, 34 runs: from 18 s (8 atoms, 512 k-points) to 2.7 min (16 atoms, 256 k-points) on 16 vCPUs, summing to 39 min.", "phonopy, phonon spectrum and thermal properties from given force constants (8 atoms): 1 s on 4 vCPUs (AMD EPYC).", "phonopy, phonon density of states from given force constants (8 atoms): 2 s on 4 vCPUs (AMD EPYC).", "phonopy, phonon dispersion from given force constants (8 atoms): 2 s on 4 vCPUs (AMD EPYC).", "Together these used 10 vCPU-hours."]}}